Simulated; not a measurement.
{"formula": "Ta2CuAu", "space_group": "Pmm2", "property": "optical response and colour of a metal", "method": {"name": "r²SCAN", "program": "dft", "known_error": "In our tests on 21 metals, its reflectance near 633 nm missed the measured one by 4 percentage points in the median, but by 19 to 28 in copper, TiN and AuAl₂, and in an earlier test by 38 in VN."}, "notes": ["The spectrum is that of independent particles, without local fields or spin–orbit coupling. The free electrons' damping isn't calculated, but taken as 0.1 eV. The transitions between bands are smeared by 0.1 eV, and their lifetimes, which would smooth peaks and dips, are left out.", "A reflectance is a flat surface's at normal incidence, and the colour is that of its mirror reflection in daylight. They and ε are means over polarisations. The film is free-standing and has that mean ε, and the sunlight is AM1.5G. The sphere is far smaller than the wavelength, and a value for a range is a mean over photon energy. The dip is the lowest clear local minimum from 390 to 750 nm, and its place is only rough.", "r²SCAN puts the filled d bands of Cu and Au too high, so any transitions from them begin too low, in a true metal by some tenths of an eV.", "The lowest plasmon is taken as the first energy at which ε₁ rises through zero with an ε₂ under 2, or under 5 if that zero is sharp. The strongest peak of energy loss can lie far higher. Over 8 eV ε₁ often grazes zero, so the plasmon can be many eV wide, and another zero could have counted. Its energy hasn't been tested against measurement."], "structure": {"cell": {"a": 3.045, "b": 3.613, "c": 5.921}, "sites": [["Ta", "1a", 0, 0, 0], ["Ta", "1d", 0.5, 0.5, 0.2691], ["Cu", "1a", 0, 0, 0.5037], ["Au", "1d", 0.5, 0.5, 0.7352]], "relaxed_in": "r²SCAN", "starting_structure": "a calculated one from the Alexandria database"}, "values": {"unscreened_plasma_energy_of_free_electrons_eV": 4.28, "least_unscreened_plasma_energy_over_polarisations_eV": 3.44, "polarisation_of_plasmon_and_onset": "along b", "lowest_plasmon_eV": 16.44, "interband_onset_eV": null, "reflectance_percent": {"450 nm": 51, "550 nm": 53, "633 nm": 51, "650 nm": 51}, "permittivity_at_633_nm": {"ε1": 8.8, "ε2": 21}, "dip_in_reflectance": {"wavelength_nm": 610, "reflectance_percent": 50}, "interband_ε2": {"0.5 eV": 32, "0.75 eV": 30, "1 eV": 27, "1.25 eV": 27, "1.5 eV": 25, "2 eV": 21, "3 eV": 23, "5 eV": 9.8}, "colour_CIELAB": {"L*": 77, "a*": -2, "b*": 0, "C*": 2}, "sunlight_absorbed_by_an_opaque_piece_percent": 45, "daylight_through_a_10_nm_film_percent": 18, "width_of_hyperbolic_range_eV": 0.0, "absorption_of_a_small_sphere_in_water_um2_per_um3": {"400 to 700 nm": 10, "700 to 1350 nm": 4.5}, "mean_interband_ε2_from_800_to_2500_nm": 28}, "ground_state": {"method": "r²SCAN", "program": "dft", "energy_above_hull_meV_per_atom": 78, "magnetic_order": "none"}, "notes_on_the_results": {"notes": ["The free electrons' plasma energy is 4.28 eV (4.4 along a, 4.9 along b and 3.4 along c). The plasmon is given for light polarised along b, where the crystal conducts best. That polarisation's ε₁ first rises through zero at 1.91 eV, but with an ε₂ of 17 that is too damped to count as a plasmon. The lowest zero that is sharp, or has little loss, is the plasmon at 16.44 eV.", "Up to 8 eV, the mean ε₂ of the transitions between bands has local peaks of 32 at 0.6 eV and 25 at 2.3 eV. For light polarised along b, the ε₂ of the transitions between bands is already over 1 at 0.3 eV, the lowest energy that is looked at, so no onset is given. A clear window, in which it stays under 1 just above the plasmon, is looked for only where the plasmon lies under 5 eV.", "At 633 nm, depending on the polarisation, it reflects 52% along a, 50% along b and 50% along c, a contrast of 2 points.", "The absorption of a small sphere of it in water has no strong, clear peak between 0.5 and 5 eV, but rises to 53 μm² per μm³ by 5 eV. The sphere's plasmon needs ε₁ near −3.5 and a small ε₂.", "From 0.53 eV to 1.90 eV, ε₁ is negative for one polarisation and positive for another, and that is the widest of several such stretches. But to count as hyperbolic it has to be larger in size than ε₂ in both, and no such range is 0.05 eV wide. Within that stretch it comes nearest at 0.70 eV, where ε is −1.7 + 28i along a, −25 + 51i along b and 13 + 27i along c."]}, "run_times": {"this_property": ["r²SCAN single point with independent-particle optics (4 atoms, 900 k-points, 450-point k-mesh for the optics, 65 bands, k·p interpolation between the k-points): 93 s on 4 vCPUs (Intel Xeon)."]}}